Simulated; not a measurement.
{"material": "amorphous SiO₂/largely crystalline HfO₂ with an oxide layer of 75% Ta and 25% V", "family": "dipole layers between amorphous silica and largely crystalline hafnia", "design": {"dopant": "Ta", "codopant": "V", "share": 25}, "added_cations_1e14_per_cm2": {"Ta": 5.44, "V": 1.81}, "method": "Learned potentials made this structure. NEP89 quenched the two films, and PET-MAD relaxed them, and then, with every mass set to 25 u, melted the middle of the stack at 5000 K, held it at 3200 K for 4.5 ps, cooled it to 1400 K in 9 ps and then to 100 K, and relaxed it. r²SCAN at 500 eV (PAW, Γ point, dipole correction) then relaxed it for up to 12 steps, towards 0.12 eV/Å. Atoms tagged 0 stayed where the potentials put them, and those tagged 2 moved as one body. The undoped stacks' and crystalline oxides' values were calculated beforehand in the DFT code, with the same PAW files. A threshold shift is the vacuum step of a blank, which is the same stack with a layer of HfO₂, less this stack's.", "check_against_measurements": "This method missed its check: for six elements, differences between mean shifts were 0.32 V off, where 0.25 was allowed and predicting no change gives 0.44. That supports a large change's direction, and not its size. The other quantities are unchecked. No measured shift was compared for V.", "limits": "There is no silicon channel, gate metal or fixed charge, and the layer was put at the interface by hand. The potentials have no explicit long-range electrostatics. PET-MAD's energies favour large dipoles more than r²SCAN's do, so it probably exaggerates differences between layers. The slab's free faces can set its gap. The melt's height is fixed by an assumed volume for each oxide, which the added thickness mostly repeats.", "note": "This is one small glass. Its step scatters from glass to glass by 0.6 to 1.2 V, depending on the layer, so only the mean of many is a prediction. A state's shares are as the DFT code divides it among the atoms, and another division would give other shares.", "zero_of_the_shifts": "The blank only adds HfO₂ to HfO₂, which should shift nothing, yet its vacuum step lies 0.26 ± 0.05 V from that of the stack with no layer, for an unknown cause. So the zero of these shifts is unsure by about that much, and those from the blank were mostly more negative than the measured ones. This layer's mean shift is negative from the blank and positive from the stack with no layer, so the calculation doesn't show which way it moves a threshold.", "threshold_shift_of_all_cells_V": {"mean": -0.199, "standard_error": 0.051, "cells": 126, "mean_from_the_stack_with_no_layer": 0.058}, "r2SCAN": {"vacuum_step_hafnia_less_silica_eV": -1.049, "slab_gap_eV": 2.869, "highest_filled_state_shares": {"O": 0.95, "Si": 0.01, "Hf": 0.03, "Ta": 0.01, "V": 0.0}, "lowest_empty_state_shares": {"O": 0.29, "Si": 0.0, "Hf": 0.04, "Ta": 0.03, "V": 0.64}, "threshold_shift_V": -0.522, "largest_force_left_eV_per_angstrom": 0.075, "dopants": {"Ta": {"effective_coordination_number": 4.73, "oxygen_bond_angstrom": 1.918, "share_of_its_oxygens_on_Si": 0.21, "share_of_its_oxygens_on_Hf": 0.68}, "V": {"effective_coordination_number": 3.7, "oxygen_bond_angstrom": 1.696, "share_of_its_oxygens_on_Si": 0.12, "share_of_its_oxygens_on_Hf": 0.5}}, "Si_O_Si_bridges": 43, "oxygens_on_one_Si": 10, "O_O_bonds": 0}, "structure_from_the_learned_potentials": {"cell_angstrom": [10.5, 10.5, 30.0], "elements": "O Si Si O O Si Si O O Si O O O O O O Si Si O O O O O Si O O O O O Si O O Si Si Si O O O O O Si O Si O O Si O Si O O O O O O Si Si Si O Si O Si O O O O O Si Si Si O O O O O O O Hf O O Hf Hf O Hf O Hf O O Hf O O O Hf O O Hf O Hf O O Hf O O O O Hf O O O Hf Hf O O O Hf O Hf O Hf O O O Hf O Hf O Hf O O O Hf O O Hf O O Hf O Hf O O O Hf O O O O Ta Ta Ta O O O Ta V O O O O O O O O O O O O O Ta O V O Ta", "tags": "0111011010010010000011001111000001011000110100110100011000110100110110001221211212112121121222211112112222122112222121112112211212111221221121221111111111111111111111111111", "positions_angstrom": [[3.617, 1.126, 7.437], [1.492, 0.855, 13.15], [9.177, 1.086, 11.9], [7.312, 0.72, 9.753], [2.63, 7.328, 5.611], [1.625, 2.329, 15.594], [3.788, 0.351, 10.935], [6.095, 4.151, 5.848], [9.506, 6.198, 20.388], [1.507, 3.139, 6.233], [9.418, 0.23, 6.064], [1.812, 8.12, 10.042], [2.141, 4.634, 5.994], [0.182, 6.115, 6.056], [6.134, 3.001, 10.238], [10.441, 2.784, 5.901], [6.279, 2.517, 6.038], [1.749, 6.162, 6.387], [7.219, 9.412, 6.916], [8.988, 1.961, 7.987], [0.191, 8.652, 12.081], [9.414, 7.796, 18.488], [2.459, 2.173, 5.337], [8.832, 9.543, 7.017], [3.397, 5.892, 14.409], [4.126, 9.279, 10.47], [0.169, 6.303, 10.973], [6.468, 6.799, 14.308], [9.32, 8.074, 6.621], [2.61, 7.685, 8.706], [4.846, 8.746, 6.377], [6.202, 2.205, 7.637], [6.778, 5.261, 6.838], [9.09, 8.653, 11.927], [9.443, 6.507, 6.992], [9.759, 1.205, 10.386], [10.496, 1.4, 12.734], [1.699, 2.822, 7.828], [9.465, 6.393, 8.624], [7.808, 2.2, 5.586], [1.145, 7.547, 11.392], [2.377, 3.748, 15.917], [3.26, 8.761, 6.154], [8.79, 8.112, 10.42], [5.09, 1.649, 5.321], [9.194, 1.832, 6.362], [3.155, 1.391, 9.838], [2.914, 7.392, 13.947], [9.324, 9.931, 8.516], [5.558, 7.076, 11.272], [3.969, 6.852, 9.02], [2.619, 8.9, 7.632], [6.53, 4.688, 8.338], [9.165, 5.419, 14.59], [6.6, 1.614, 10.928], [3.077, 2.262, 8.464], [6.088, 8.315, 7.284], [6.265, 6.781, 6.793], [9.271, 6.572, 10.175], [2.632, 0.443, 12.061], [3.602, 1.123, 5.806], [5.248, 0.886, 11.461], [8.343, 5.433, 6.493], [1.749, 6.509, 7.994], [8.571, 10.115, 12.252], [2.248, 7.187, 12.495], [5.746, 3.326, 8.715], [8.822, 0.839, 9.14], [4.902, 7.891, 10.006], [5.972, 8.356, 8.916], [3.092, 10.142, 5.304], [4.138, 3.494, 8.564], [6.37, 2.645, 21.016], [0.291, 7.935, 22.673], [0.339, 9.686, 24.628], [4.955, 7.69, 16.375], [1.705, 9.684, 23.153], [8.057, 6.097, 16.756], [3.336, 5.915, 17.614], [6.954, 2.678, 23.171], [5.664, 4.523, 20.602], [5.543, 0.932, 22.683], [10.476, 1.08, 20.582], [4.401, 9.364, 20.089], [9.546, 4.428, 24.263], [6.651, 7.534, 18.874], [8.398, 9.682, 24.693], [5.738, 7.975, 20.529], [1.303, 10.045, 14.031], [8.065, 4.427, 22.884], [9.939, 7.923, 15.394], [6.954, 6.178, 23.171], [3.141, 9.682, 24.687], [8.4, 6.182, 24.693], [1.705, 2.683, 23.15], [9.585, 9.772, 20.078], [0.233, 7.956, 20.366], [6.496, 4.509, 18.754], [0.897, 9.456, 17.967], [6.957, 9.68, 23.167], [1.363, 1.228, 19.05], [1.453, 9.752, 20.974], [5.584, 2.678, 24.644], [5.538, 4.427, 22.685], [1.704, 6.184, 23.153], [2.82, 7.935, 22.869], [6.936, 6.092, 21.011], [8.069, 7.93, 22.88], [9.544, 7.93, 24.263], [2.604, 9.889, 19.173], [1.403, 6.077, 21.066], [5.54, 7.923, 22.684], [8.399, 2.677, 24.696], [9.546, 0.931, 24.262], [5.585, 6.176, 24.644], [8.016, 6.179, 18.915], [0.289, 4.433, 22.671], [5.588, 0.794, 20.52], [3.757, 4.041, 20.235], [1.461, 2.716, 21.086], [0.341, 2.684, 24.628], [7.096, 4.981, 15.168], [1.459, 4.299, 19.074], [4.287, 4.432, 24.265], [5.584, 9.68, 24.634], [10.484, 4.379, 20.559], [9.422, 2.719, 20.79], [2.822, 0.932, 22.867], [6.773, 9.726, 21.058], [4.287, 7.931, 24.265], [7.385, 9.775, 17.751], [2.031, 7.807, 19.379], [0.991, 9.577, 15.91], [2.818, 4.436, 22.869], [0.34, 6.182, 24.629], [5.618, 3.144, 17.369], [0.293, 0.938, 22.671], [4.289, 0.93, 24.264], [6.023, 1.305, 18.575], [6.853, 4.662, 13.148], [8.071, 0.93, 22.876], [2.788, 5.93, 19.576], [3.142, 2.683, 24.68], [3.142, 6.185, 24.684], [9.643, 10.259, 16.296], [8.093, 5.664, 10.856], [5.69, 0.012, 17.047], [9.221, 9.715, 18.048], [6.995, 6.279, 12.276], [3.726, 2.853, 17.878], [2.059, 7.694, 15.324], [4.448, 6.393, 20.493], [9.259, 2.83, 17.424], [5.51, 8.161, 14.971], [6.232, 9.673, 15.3], [8.287, 7.564, 12.822], [9.346, 4.278, 18.574], [5.416, 4.511, 15.974], [7.724, 3.242, 16.454], [0.088, 2.77, 16.124], [0.615, 5.76, 16.54], [4.172, 8.406, 13.812], [1.867, 0.911, 16.279], [9.235, 1.287, 18.49], [7.787, 1.955, 12.013], [1.949, 2.16, 14.014], [3.648, 1.211, 20.127], [2.459, 5.601, 16.06], [3.973, 10.039, 17.575], [9.618, 6.392, 15.871], [5.554, 1.57, 16.09], [2.635, 2.681, 19.376]]}, "structure_after_r2SCAN": {"cell_angstrom": [10.5, 10.5, 30.0], "elements": "O Si Si O O Si Si O O Si O O O O O O Si Si O O O O O Si O O O O O Si O O Si Si Si O O O O O Si O Si O O Si O Si O O O O O O Si Si Si O Si O Si O O O O O Si Si Si O O O O O O O Hf O O Hf Hf O Hf O Hf O O Hf O O O Hf O O Hf O Hf O O Hf O O O O Hf O O O Hf Hf O O O Hf O Hf O Hf O O O Hf O Hf O Hf O O O Hf O O Hf O O Hf O Hf O O O Hf O O O O Ta Ta Ta O O O Ta V O O O O O O O O O O O O O Ta O V O Ta", "tags": "0111011010010010000011001111000001011000110100110100011000110100110110001221211212112121121222211112112222122112222121112112211212111221221121221111111111111111111111111111", "positions_angstrom": [[3.617, 1.126, 7.437], [1.498, 0.78, 13.195], [9.179, 1.06, 11.913], [7.315, 0.722, 9.751], [2.63, 7.328, 5.611], [1.794, 2.217, 15.668], [3.783, 0.339, 10.945], [6.095, 4.151, 5.848], [9.655, 6.065, 20.524], [1.507, 3.139, 6.233], [9.418, 0.23, 6.064], [1.831, 8.111, 10.06], [2.141, 4.634, 5.994], [0.182, 6.115, 6.056], [6.13, 2.992, 10.237], [10.441, 2.784, 5.901], [6.279, 2.517, 6.038], [1.749, 6.162, 6.387], [7.219, 9.412, 6.916], [8.988, 1.961, 7.987], [0.188, 8.662, 12.078], [9.596, 7.68, 18.622], [2.459, 2.173, 5.337], [8.832, 9.543, 7.017], [3.437, 5.766, 14.387], [4.141, 9.263, 10.493], [0.192, 6.309, 10.985], [6.594, 6.691, 14.416], [9.32, 8.074, 6.621], [2.61, 7.685, 8.706], [4.846, 8.746, 6.377], [6.202, 2.205, 7.637], [6.778, 5.261, 6.838], [9.083, 8.636, 11.929], [9.443, 6.507, 6.992], [9.761, 1.193, 10.4], [10.498, 1.312, 12.772], [1.699, 2.822, 7.828], [9.465, 6.393, 8.624], [7.808, 2.2, 5.586], [1.163, 7.553, 11.422], [2.604, 3.602, 15.997], [3.26, 8.761, 6.154], [8.797, 8.093, 10.425], [5.09, 1.649, 5.321], [9.194, 1.832, 6.362], [3.157, 1.379, 9.838], [2.979, 7.287, 13.988], [9.324, 9.931, 8.516], [5.593, 7.042, 11.266], [3.969, 6.852, 9.02], [2.619, 8.9, 7.632], [6.53, 4.688, 8.338], [9.255, 5.33, 14.588], [6.601, 1.608, 10.932], [3.077, 2.262, 8.464], [6.088, 8.315, 7.284], [6.265, 6.781, 6.793], [9.29, 6.556, 10.184], [2.623, 0.395, 12.072], [3.602, 1.123, 5.806], [5.247, 0.881, 11.46], [8.343, 5.433, 6.493], [1.749, 6.509, 7.994], [8.542, 10.094, 12.231], [2.243, 7.191, 12.553], [5.746, 3.326, 8.715], [8.826, 0.838, 9.144], [4.917, 7.875, 10.018], [5.972, 8.356, 8.916], [3.092, 10.142, 5.304], [4.138, 3.494, 8.564], [6.534, 2.527, 21.195], [0.439, 7.808, 22.848], [0.488, 9.559, 24.803], [4.932, 7.429, 16.4], [1.854, 9.557, 23.328], [8.238, 5.954, 16.841], [3.406, 5.766, 17.742], [7.103, 2.55, 23.346], [5.82, 4.406, 20.769], [5.692, 0.805, 22.858], [10.674, 0.955, 20.753], [4.568, 9.233, 20.28], [9.694, 4.301, 24.438], [6.82, 7.405, 19.019], [8.547, 9.555, 24.868], [5.914, 7.848, 20.694], [1.329, 9.977, 14.096], [8.214, 4.3, 23.06], [10.072, 7.787, 15.475], [7.103, 6.051, 23.346], [3.29, 9.555, 24.862], [8.548, 6.055, 24.868], [1.854, 2.556, 23.325], [9.788, 9.65, 20.218], [0.388, 7.816, 20.535], [6.657, 4.384, 18.911], [1.115, 9.353, 18.055], [7.106, 9.552, 23.342], [1.556, 1.095, 19.202], [1.628, 9.634, 21.144], [5.733, 2.551, 24.819], [5.687, 4.3, 22.86], [1.853, 6.057, 23.328], [2.969, 7.808, 23.044], [7.086, 5.971, 21.183], [8.217, 7.802, 23.055], [9.693, 7.803, 24.438], [2.779, 9.754, 19.347], [1.56, 5.947, 21.225], [5.688, 7.796, 22.859], [8.547, 2.55, 24.872], [9.695, 0.804, 24.437], [5.734, 6.049, 24.819], [8.182, 6.056, 19.028], [0.437, 4.306, 22.846], [5.762, 0.679, 20.703], [3.903, 3.934, 20.424], [1.632, 2.58, 21.253], [0.49, 2.556, 24.804], [7.226, 4.869, 15.213], [1.614, 4.157, 19.236], [4.436, 4.304, 24.44], [5.732, 9.553, 24.809], [10.646, 4.249, 20.725], [9.601, 2.584, 20.934], [2.971, 0.805, 23.042], [6.942, 9.601, 21.228], [4.436, 7.804, 24.44], [7.582, 9.667, 17.917], [2.167, 7.685, 19.548], [1.172, 9.486, 16.004], [2.967, 4.309, 23.044], [0.489, 6.055, 24.804], [5.815, 3.038, 17.492], [0.442, 0.81, 22.846], [4.437, 0.803, 24.439], [6.197, 1.197, 18.752], [6.899, 4.608, 13.185], [8.22, 0.803, 23.052], [2.939, 5.8, 19.716], [3.29, 2.556, 24.855], [3.29, 6.058, 24.859], [9.818, 10.116, 16.414], [8.129, 5.643, 10.89], [5.871, -0.096, 17.238], [9.426, 9.598, 18.184], [7.021, 6.23, 12.311], [3.933, 2.758, 18.058], [2.196, 7.606, 15.399], [4.615, 6.277, 20.597], [9.437, 2.714, 17.528], [5.572, 8.006, 15.074], [6.326, 9.468, 15.524], [8.287, 7.55, 12.838], [9.521, 4.143, 18.692], [5.577, 4.402, 16.092], [7.895, 3.125, 16.551], [0.281, 2.649, 16.24], [0.773, 5.57, 16.514], [4.277, 8.267, 13.866], [2.099, 0.797, 16.33], [9.431, 1.174, 18.593], [7.792, 1.941, 12.015], [1.971, 2.075, 14.064], [3.832, 1.091, 20.295], [2.63, 5.466, 16.122], [4.168, 9.89, 17.758], [9.763, 6.248, 15.901], [5.721, 1.44, 16.248], [2.818, 2.558, 19.536]]}, "run_times": ["melt and quench of 2 cells with the learned potential PET-MAD, 64 runs (172 atoms): 2,149 to 5,078 s each on 4 vCPUs (AMD EPYC, Intel Xeon).", "r²SCAN relaxation, 128 runs (172 atoms): 144 to 738 s each on 16 vCPUs (AMD EPYC, Intel Xeon).", "HSE06 single point, 4 runs (172 atoms): 580 to 1,245 s each on 16 vCPUs (AMD EPYC, Intel Xeon)."]}